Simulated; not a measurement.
{"material": "amorphous Ti₅₉Zn₄₁", "family": "amorphous metals", "design": {"base": "Ti", "second": "Zn", "second_percent": 41, "third": null, "third_percent": 0, "fourth": null, "fourth_percent": 0}, "nominal_atomic_percent": {"Ti": 59.0, "Zn": 41.0}, "method": "One cell of this glass, which learned potentials quenched from the melt and DFT then relaxed. One cell's values scatter about the glass's. So fast a quench leaves more disorder than a real glass has, and the composition may really crystallise or unmix. VASP then calculated the cells in r²SCAN at one k-point, without spin. A cell counts as relaxed if no force is over 0.15 eV/Å. For the moduli, our DFT code relaxed the atoms of this cell further, to a tolerance of 0.01 eV/Å, in r²SCAN at one k-point, at VASP's volume and with spin treated as in VASP. No atom moved by more than 0.03 Å. Our DFT code then relaxed the atoms again under each of six strains, at ±1%. A cell gives no moduli if an atom then moves by over 0.15 Å. One k-point is coarse for a metal, so a finer mesh could move the moduli either way. The moduli are Voigt's averages, an upper bound. Neighbours are counted within the mean of their solid-angle shells, and their means are over the atoms. The mean bond length averages each kind of bond's median. The formation energy is from the elements' crystals and molecules, whose runs had their own cutoff and k-meshes, with no correction.", "check_against_measurements": {"summary": "Against measurements on amorphous metals, this method's mean error, and its root-mean-square error in a change, were: density 3% high and 9% (31 cases); Young's modulus 9% low and 17% (58 cases, and 2 with no value). Over amorphous materials of all sorts, they were 1% high and 2% for 50 bond lengths, and 1% high and 13% for 53 coordination numbers. No formation energy or thermal conductivity was compared. Magnetisations were compared almost only for alloys rich in Fe, Co and Ni. The spins start parallel, so a dilute alloy can keep a moment here and really be no ferromagnet, as Co₄₅Y₅₅ did, with 0.12 T. Moduli for which DFT relaxed the atoms under strain, as here, weren't compared with measurements. In those that were, a learned potential proposed how the atoms shift, which relaxes them less fully, and so gives stiffer values. So this record's method is probably further below measured moduli, on average, than that comparison shows.", "properties": {"density": {"bar": "missed, with an error in a change of 9%, against a bar of 5.5% and 80% for predicting no change", "least_change_taken_as_resolved": "10%"}, "Young's modulus": {"bar": "unchecked", "least_change_taken_as_resolved": "22%"}}}, "atoms_in_the_cell": {"Ti": 59, "Zn": 41}, "density_g_per_cm3": 5.739, "youngs_modulus_gpa": 98.958, "mean_coordination": 12.28, "mean_bond_length_angstrom": 2.828, "formation_energy_ev_per_atom": -0.051, "bulk_modulus_gpa": 108.405, "shear_modulus_gpa": 36.71, "failures": [], "structure_from_the_learned_potential": {"cubic_cell_side_angstrom": 11.717, "positions_angstrom": {"Ti": [[11.279, 3.711, 0.728], [2.296, 4.481, 1.476], [2.869, 7.379, 6.519], [2.511, 2.464, 7.721], [10.279, 6.057, 1.655], [9.913, 6.121, 4.428], [7.637, 4.124, 4.96], [9.482, 1.361, 1.48], [1.463, 3.646, 10.481], [5.112, 2.738, 6.601], [5.44, 8.119, 10.131], [7.951, 3.963, 9.335], [7.824, 2.088, 6.631], [5.851, 11.699, 7.083], [1.723, 5.709, 8.59], [6.082, 5.175, 10.489], [2.407, 0.244, 3.527], [4.36, 9.409, 7.746], [9.817, 1.849, 7.993], [1.366, 6.82, 2.286], [0.289, 1.236, 9.043], [5.478, 6.693, 5.31], [2.35, 11.254, 8.197], [4.835, 0.596, 0.776], [10.634, 3.032, 5.39], [5.365, 9.804, 5.077], [6.891, 8.894, 7.277], [6.091, 9.787, 0.596], [9.398, 8.534, 8.549], [7.406, 5.79, 2.869], [6.298, 10.695, 9.577], [0.762, 10.439, 10.359], [2.607, 8.132, 9.599], [3.419, 8.099, 4.024], [11.587, 10.977, 1.598], [0.624, 7.62, 4.764], [6.998, 11.386, 2.664], [0.836, 8.877, 7.132], [11.636, 1.478, 3.49], [10.604, 4.955, 9.721], [9.929, 9.065, 5.829], [3.652, 8.38, 0.81], [10.587, 8.494, 2.777], [8.607, 6.448, 11.156], [6.874, 2.403, 2.201], [7.445, 0.479, 0.065], [8.299, 4.054, 0.53], [10.436, 8.522, 11.512], [0.833, 6.17, 11.333], [4.646, 6.589, 8.243], [4.725, 1.313, 9.261], [1.764, 1.883, 1.447], [2.233, 2.828, 4.688], [11.146, 10.722, 7.969], [3.58, 5.908, 10.999], [0.849, 0.871, 6.171], [8.17, 6.783, 6.265], [9.753, 11.311, 10.303], [5.762, 1.261, 4.464]], "Zn": [[5.079, 4.158, 4.061], [7.468, 1.296, 9.168], [3.563, 0.648, 5.98], [3.502, 4.782, 6.474], [10.915, 6.633, 7.036], [0.295, 4.402, 3.386], [7.73, 11.014, 5.305], [8.599, 1.593, 4.066], [5.812, 8.254, 2.854], [5.405, 4.379, 1.275], [0.876, 5.097, 5.891], [8.5, 11.052, 7.746], [6.493, 4.843, 7.287], [9.686, 2.351, 10.615], [4.166, 4.011, 9.012], [9.015, 10.357, 1.125], [0.155, 3.592, 7.747], [8.024, 9.118, 10.689], [7.863, 8.496, 4.22], [1.64, 9.424, 2.84], [4.309, 6.213, 2.431], [7.468, 6.652, 8.781], [9.638, 10.973, 3.513], [3.806, 10.432, 10.5], [11.676, 7.625, 9.317], [11.661, 1.163, 11.551], [3.84, 3.009, 11.51], [2.58, 10.099, 5.563], [2.726, 5.544, 4.225], [6.25, 2.638, 11.105], [6.08, 6.937, 0.693], [9.479, 3.741, 2.938], [0.157, 10.468, 4.573], [4.388, 10.397, 2.672], [1.113, 8.749, 0.521], [8.194, 8.054, 1.585], [2.501, 10.952, 0.936], [2.469, 0.965, 10.609], [10.023, 0.357, 5.769], [4.048, 2.415, 2.625], [9.363, 4.536, 7.134]]}}, "structure_relaxed_by_dft": {"cubic_cell_side_angstrom": 11.678, "positions_angstrom": {"Ti": [[11.251, 3.707, 0.71], [2.296, 4.51, 1.449], [2.831, 7.364, 6.535], [2.424, 2.51, 7.734], [10.265, 6.006, 1.629], [10.028, 5.986, 4.409], [7.73, 4.093, 4.886], [9.479, 1.342, 1.455], [1.426, 3.64, 10.434], [5.009, 2.699, 6.619], [5.666, 8.032, 9.968], [7.708, 3.679, 9.045], [7.638, 2.034, 6.534], [5.792, 11.593, 7.086], [1.753, 5.712, 8.563], [6.209, 5.143, 10.444], [2.444, 0.256, 3.523], [4.364, 9.287, 7.629], [9.75, 1.915, 8.039], [1.305, 6.77, 2.376], [0.305, 1.165, 8.991], [5.44, 6.76, 5.264], [2.392, 11.217, 8.214], [4.801, 0.594, 0.757], [10.678, 2.985, 5.455], [5.298, 9.837, 5.043], [6.871, 8.807, 7.206], [6.021, 9.702, 0.559], [9.305, 8.485, 8.563], [7.477, 5.827, 2.925], [6.213, 10.526, 9.491], [0.766, 10.377, 10.361], [2.635, 8.097, 9.559], [3.423, 8.064, 4.033], [11.564, 10.999, 1.656], [0.606, 7.664, 4.796], [6.918, 11.368, 2.615], [0.819, 8.895, 7.151], [11.589, 1.439, 3.542], [10.44, 5.012, 9.751], [9.875, 9.07, 5.841], [3.549, 8.292, 0.866], [10.481, 8.444, 2.8], [8.542, 6.572, 11.154], [6.898, 2.388, 2.196], [7.382, 0.439, 0.019], [8.305, 4.094, 0.548], [10.4, 8.545, 11.444], [0.854, 6.198, 11.292], [4.653, 6.511, 8.269], [4.742, 1.286, 9.254], [1.768, 1.928, 1.517], [2.287, 2.769, 4.703], [11.06, 10.655, 8.009], [3.643, 5.937, 10.922], [0.867, 0.84, 6.167], [8.074, 6.787, 5.975], [9.714, 11.383, 10.258], [5.708, 1.302, 4.427]], "Zn": [[5.13, 4.169, 4.09], [7.423, 1.11, 9.082], [3.539, 0.624, 5.986], [3.496, 4.784, 6.464], [10.87, 6.628, 6.999], [0.356, 4.278, 3.352], [7.665, 11.031, 5.272], [8.599, 1.576, 4.05], [5.777, 8.221, 2.842], [5.44, 4.389, 1.263], [0.882, 5.061, 5.844], [8.454, 10.97, 7.698], [6.41, 4.847, 7.059], [9.662, 2.448, 10.587], [4.215, 3.96, 9.032], [8.995, 10.37, 1.142], [0.083, 3.661, 7.812], [8.056, 9.268, 10.729], [7.824, 8.666, 4.134], [1.631, 9.399, 2.87], [4.304, 6.174, 2.449], [7.661, 6.419, 8.602], [9.585, 10.938, 3.528], [3.777, 10.352, 10.496], [11.621, 7.586, 9.276], [11.66, 1.194, 11.517], [3.812, 3.02, 11.5], [2.546, 10.066, 5.567], [2.753, 5.496, 4.219], [6.218, 2.626, 11.098], [6.017, 6.894, 0.691], [9.5, 3.703, 2.927], [0.145, 10.43, 4.583], [4.358, 10.336, 2.612], [1.032, 8.718, 0.613], [8.121, 8.076, 1.585], [2.472, 10.935, 0.934], [2.467, 0.981, 10.578], [9.977, 0.362, 5.828], [4.083, 2.46, 2.593], [9.299, 4.565, 7.099]]}}, "run_times": ["tight r²SCAN relaxation in our DFT code, 6 runs (100 atoms): 29 to 94 s each on 16 vCPUs (AMD EPYC, Intel Xeon).", "r²SCAN relaxations in our DFT code at a strain of each sign, 25 runs (100 atoms): 47 to 168 s each on 16 vCPUs (AMD EPYC, Intel Xeon)."]}